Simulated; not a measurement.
{"formula": "Sr2PN3", "space_group": "Cmce", "property": "relaxed structure and formation energy", "method": {"name": "r²SCAN", "program": "dft", "known_error": "On compounds other than oxides and halides in our tests, it missed measured formation enthalpies by 0.06 eV per atom and volumes by 1.6% on average. Its competing phases and elements may have used any of our builds. Put on one zero, their energies agreed within 0.13 meV per atom in nine of ten, but about one magnetic run in fifty ended in another state."}, "notes": ["A learned potential took the relaxation's first steps, and DFT finished it. No distortion of lower symmetry was looked for, except any that an order of spins or orbitals brings, so the crystal may be unstable against one.", "The hull is built from a list of measured and predicted phases of these elements, in the same method. Most of those were relaxed by a learned potential and then loosely by DFT, which in a few left the potential's cell as it was.", "A label such as Sr1 counts that element's sites, in the structure's order.", "The formation energy is relative to fcc Sr (ferromagnetic in r²SCAN, unlike the real metal; the moments lower that metal by about 8 meV per Sr atom), black P (measured enthalpies usually start from red P or else from white P, which lies higher) and N₂ molecules.", "The gap in r²SCAN is typically 20 to 30% too narrow, by our tests."], "structure": {"cell": {"a": 5.357, "b": 10.848, "c": 11.929}, "sites": [["Sr", "8f", 0, 0.0568, 0.1425], ["Sr", "8f", 0, 0.1395, 0.5755], ["P", "8f", 0, 0.2424, 0.3317], ["N", "8e", 0.25, 0.2801, 0.25], ["N", "8f", 0, 0.0947, 0.3591], ["N", "8f", 0, 0.165, 0.9387]], "relaxed_in": "r²SCAN", "before_relaxation": {"source": "a calculated one from the Alexandria database", "space_group": "Cmce", "cell": {"a": 5.392, "b": 10.942, "c": 11.995}, "sites": [["Sr", "8f", 0, 0.0564, 0.1424], ["Sr", "8f", 0, 0.1398, 0.5754], ["P", "8f", 0, 0.242, 0.3315], ["N", "8e", 0.25, 0.28, 0.25], ["N", "8f", 0, 0.0945, 0.359], ["N", "8f", 0, 0.165, 0.9384]]}}, "values": {"formation_energy_eV_per_atom": -1.204, "energy_above_hull_meV_per_atom": 0, "cohesive_energy_eV_per_atom": 4.76, "band_gap_eV": 2.65, "gap_is_direct": false, "least_direct_gap_eV": 2.79, "density_g_per_cm3": 4.76, "volume_Å3_per_atom": 14.44, "magnetic_order": "none", "dimensions_of_bonding": 3, "is_polar": false, "nearest_neighbours_Å": {"P–N": 1.62, "Sr–N": 2.59}, "neighbours": {"Sr1": "7 N (5 at 2.59 to 2.71 and 2 at 3.05 Å) and 1 P at 3.02 Å [3 more P at 3.37 to 3.42 Å]", "Sr2": "7 N at 2.62 to 2.70 Å", "P": "4 N (1 at 1.62, 1 at 1.64 and 2 at 1.71 Å) and 1 Sr at 3.02 Å", "N1": "2 P at 1.71 Å (152° apart) and 4 Sr (2 at 2.62 and 2 at 3.05 Å)", "N2": "1 P at 1.64 Å and 5 Sr at 2.62 to 2.71 Å", "N3": "1 P at 1.62 Å and 5 Sr (1 at 2.59, 1 at 2.68 and 3 at 2.70 Å)"}, "shortest_distances_of_other_pairs_Å": {"Sr–Sr": 3.39}, "lowest_mixture_of_other_formulas": [{"formula": "Sr3P3N7", "space_group": "P2/c", "share_of_atoms": 0.722, "formation_energy_eV_per_atom": -1.172, "structure_is_from": "OQMD"}, {"formula": "Sr2N", "space_group": "R-3m", "share_of_atoms": 0.167, "formation_energy_eV_per_atom": -0.683, "structure_is_from": "the Materials Project"}, {"formula": "SrN", "space_group": "C2/m", "share_of_atoms": 0.111, "formation_energy_eV_per_atom": -0.679, "structure_is_from": "the Materials Project"}], "energy_above_that_mixture_meV_per_atom": -168}, "notes_on_the_results": {"notes": ["Through its 7 N, Sr1 shares faces with 3 Sr and 1 P, edges with 5 Sr and 2 P, and corners with 7 Sr and 2 P. Through its 7 N, Sr2 shares a face with 1 Sr, edges with 7 Sr and 4 P, and corners with 9 Sr and 1 P. Through its 4 N, P shares a face with 1 Sr, edges with 6 Sr, and corners with 3 Sr and 2 P (P–N–P 152°).", "Learned potentials relaxed some other structures of this formula and put them higher, and DFT didn't calculate them. The nearest is in space group Cmcm, and is estimated to lie about 90 meV per atom higher.", "The relaxed crystal is itself among the listed phases, one built by analogy with a form of Ca₂PN₃.", "No moments survive from a start with parallel spins.", "The band gap is indirect, from Γ to the zone-boundary point k = (0, 1, 0). The least direct gap lies at the zone-boundary point k = (0, 1, 0). Here k is in the reciprocal axes of the conventional cell."]}, "run_times": {"relaxation_and_ground_state": ["The learned potential PET-MAD, first guess at the structure, which DFT may not use (24 atoms): 14 s on 4 vCPUs (AMD EPYC).", "r²SCAN single point (24 atoms, 30 k-points, spin-polarised): 23 s on 4 vCPUs (AMD EPYC).", "r²SCAN single point (24 atoms, 144 k-points): 10 s on 16 vCPUs (AMD EPYC).", "r²SCAN relaxation (24 atoms, 30 k-points, 6 steps): 9 s on 16 vCPUs (AMD EPYC).", "r²SCAN single point with band energies (24 atoms, 30 k-points, bands at 56 k-points): 13 s on 16 vCPUs (AMD EPYC).", "r²SCAN single point with band energies (24 atoms, 30 k-points, bands at 8 k-points): 11 s on 4 vCPUs (AMD EPYC).", "Together these used 12 vCPU-minutes."]}}